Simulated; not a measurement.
{"formula": "Cs2CeAcSe4", "space_group": "P2/m", "property": "refractive index and optical absorption", "method": {"name": "r²SCAN+rVV10 by independent particles, moved to HSE06's gap, without excitons, local fields, phonons or spin–orbit coupling", "program": "dft", "known_error": "We have no test on magnets, and in our tests on 54 other crystals with direct gaps over 1.2 eV, it missed the refractive index measured below the gap by 3% on average."}, "notes": ["Spin–orbit coupling, which is left out, splits a partly filled f shell, and may change the gap and this spectrum markedly.", "The onsets share the error of HSE06's gap. We have no test on such magnets, and in our tests on 44 magnetic insulators of 3d metals HSE06 missed the measured gap by 0.7 eV on average.", "The remaining notes are on the crystal's structure and ground state.", "r²SCAN leaves the 4f electron of trivalent Ce at the Fermi level, which can make an insulator a metal. A partly filled 4f shell has several states in r²SCAN, and a calculation can end in one that is up to 0.1 eV per atom above the lowest.", "r²SCAN+rVV10 can choose the wrong magnetic order, or give one to a crystal that really has none."], "caution": "Some of these results are doubtful; see the notes after them.", "structure": {"cell": {"a": 7.801, "b": 4.504, "c": 8.728, "beta": 107.32}, "sites": [["Cs", "1a", 0, 0, 0], ["Cs", "1e", 0.5, 0.5, 0], ["Ce", "1f", 0, 0.5, 0.5], ["Ac", "1g", 0.5, 0, 0.5], ["Se", "2m", 0.2222, 0, 0.6928], ["Se", "2n", 0.2584, 0.5, 0.3027]], "relaxed_in": "r²SCAN+rVV10", "starting_structure": "a calculated one from the Alexandria database"}, "values": {"refractive_index_at_long_wavelengths": 2.04, "electronic_permittivity": 4.17, "refractive_index_at_589_nm": 2.1, "refractive_index_at_589_nm_by_polarisation": {"perpendicular to the ab plane": 2.05, "along b": 2.13, "along a": 2.13}, "birefringence_at_long_wavelengths": 0.065, "birefringence_at_589_nm": 0.076, "abbe_number": 23, "onset_of_direct_absorption_at_1_per_μm_eV": 4.63, "onset_above_band_gap_eV": 1.59, "onset_of_direct_absorption_at_10_per_μm_eV": 4.76, "direct_absorption_at_589_nm_per_μm": 0, "efficiency_of_an_ideal_solar_cell_0.5_μm_thick_by_direct_absorption_percent": 1.3}, "ground_state": {"method": "r²SCAN+rVV10", "program": "dft", "energy_above_hull_meV_per_atom": 6, "magnetic_order": "antiferromagnetic", "kind_of_order_is_decided_in_this_method": false}, "notes_on_the_results": {"notes": ["Every transition is moved up by 1.96 eV, which makes the least direct gap 3.04 eV, as in HSE06. That is also its band gap.", "The transition across r²SCAN+rVV10's least direct gap is forbidden or nearly so: its Kane energy 2|p|²/m is under 0.01 eV. No transition at that point up to 3.0 eV higher has a mean Kane energy of 1 eV.", "Direct absorption that is under 1 per μm, but can still matter in a thick piece, begins at the least direct gap of 3.04 eV.", "Some polarisation reaches 1 per μm at 3.07 eV, but from 3.79 to 4.62 eV none does, and only at 4.63 eV do they all. The first polarisation lies nearly perpendicular to the bc plane and the last along b, 90° apart. In between, the strongest absorption falls back to 0.25 per μm, at 3.18 eV.", "Up to 10 eV, the mean ε₂, smoothed by 0.1 eV, has peaks of 4.7 at 5.9 eV and 7.6 at 8.2 eV.", "Sunlight (AM1.5G) offers 1.7 mA/cm² above the band gap of 3.04 eV, of which a film 500 nm thick on a mirror, with no reflection at its front, absorbs 0.5. With only the radiative loss of a perfect absorber with that gap, a film's efficiency would be 1.3%. That is as uncertain as the absorption near the edge.", "The shift exceeds the gap that it corrects, so the strength of the absorption near the edge is uncertain. Where that absorption is strong, the index is uncertain too, even at long wavelengths. In a magnet one shift for all transitions is crude, and those within an ion's own shell, which colour many such crystals, are missing. r²SCAN+rVV10 misplaces the f levels of Ce, so the transitions from or to them are unreliable.", "A weaker band lies below the main absorption, and the onset at 1 per μm may be either's.", "The remaining notes are on the crystal's structure and ground state.", "The magnetic order is undecided, since the lowest states are too close to rank with confidence.", "The gap depends on the order: in r²SCAN+rVV10 and on the same k-points, another state, with a net moment of 1.0 μB per formula unit, has a gap that is 0.08 eV narrower.", "Beside the open 4f shell of trivalent Ce, the gap in r²SCAN+rVV10 usually opens at the 4f levels, and one of this size was typically a third of HSE06's in our tests."]}, "run_times": {"this_property": ["HSE06 single point with band energies (16 atoms, 9 k-points, bands at 3 k-points, spin-polarised): 6.3 min on 32 vCPUs (Intel Xeon).", "r²SCAN+rVV10 single point with independent-particle optics, 2 runs (16 atoms, 64 k-points, spin-polarised): 2.6 min (1 k-point for the optics, 76 empty bands) and 83 min (147 empty bands, k·p interpolation between the k-points) on 16 vCPUs (Intel Xeon).", "Together these used 26 vCPU-hours."]}}